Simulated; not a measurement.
{"formula": "Nb2CAs", "space_group": "P6_3/mmc", "property": "sound speeds, the Debye temperature, and rough estimates of the thermal conductivity", "method": {"name": "Christoffel's equation for sound, starting from the crystal as relaxed in BEEF-vdW", "program": "VASP 6.6.1", "run_in": "BEEF-vdW", "by_quantity": ["Debye temperature, longitudinal speed of sound, transverse speed of sound: BEEF-vdW, from the elastic constants"], "in_general": "The elastic constants, from strained cells in the ground state's own method, give the speeds and the Debye temperature. Cahill's model gives the conductivity of a glass, and Slack's formula a rough one for the crystal, with no scattering calculated and the anharmonicity guessed from Poisson's ratio. In our test on 51 measured crystals, with r²SCAN's elastic constants, Slack's was typically off by a factor of 2.6, either way. The ground state's own program gives the stresses. Our own scripts fit the elastic constants to them, and apply the published formulas."}, "values": {"longitudinal_sound_speed_of_a_polycrystal_in_km/s": 6.79, "shear_sound_speed_of_a_polycrystal_in_km/s": 3.91, "Debye_mean_of_the_sound_speeds_in_km/s": 4.31, "highest_sound_speed_in_any_direction_in_km/s": 7.21, "lowest_sound_speed_in_any_direction_in_km/s": 3.32, "acoustic_impedance_of_a_polycrystal_in_MRayl": 53.1, "Debye_temperature_from_the_elastic_constants_in_K": 527, "least_lattice_thermal_conductivity_at_300_K_by_Cahill's_model_in_W/(m_K)": 1.14, "lattice_thermal_conductivity_at_300_K_by_Slack's_formula_in_W/(m_K)": null}, "structure": {"cell": {"a": 3.338, "c": 12.014}, "sites": [["Nb", "4f", "1/3", "2/3", 0.5939], ["C", "2a", 0, 0, 0], ["As", "2c", "1/3", "2/3", 0.25]], "relaxed_in": "BEEF-vdW", "starting_structure": "a calculated one from the Materials Project"}, "notes_on_the_results": {"notes": ["Sound, from the elastic constants by VASP's BEEF-vdW: in a polycrystal 6.79 km/s lengthwise and 3.91 in shear, from a bulk modulus of 201 GPa, a shear modulus of 119 GPa and a density of 7.81 g/cm³. Its acoustic impedance is 53.1 MRayl.", "The three waves' speeds in km/s are 6.43, 4.57 and 3.72 along a; 6.55, 4.57 and 4.57 along c. Over all directions they range from 3.32 to 7.21.", "Debye temperature: 527 K, from a mean speed of 4.31 km/s, which is over the single crystal's directions and weights the slowest waves most.", "Cahill's model gives 1.14 W/(m K) at 300 K for the conductivity that its lattice would have as a glass, which is roughly the least that it could have.", "In BEEF-vdW it is a metal, whose electrons carry and scatter heat, so Slack's estimate is left out."]}, "run_times": {"this_calculation": ["The learned potential PET-OMat, finite-difference Hessian to precondition DFT's relaxation, 4 runs (8 atoms): 11 to 12 s each on 4 vCPUs (AMD EPYC), summing to 45 s.", "VASP, BEEF-vdW relaxation in a fixed cell for the elastic constants, 4 runs (8 atoms, 2,400 k-points): from 4.2 min (3 steps) to 60 min (4 steps) on 16 vCPUs (AMD EPYC), summing to 84 min.", "Together these used 22 vCPU-hours."]}}